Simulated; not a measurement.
{"formula": "Cs6O2Te", "space_group": "P31m", "property": "refractive index and optical absorption", "method": {"name": "r²SCAN+rVV10 by independent particles, moved to HSE06's gap, without excitons, local fields, phonons or spin–orbit coupling", "program": "dft", "known_error": "In our tests on 54 crystals with direct gaps over 1.2 eV, it missed the refractive index measured below the gap by 3% on average, while Abbe numbers were about a quarter too high, and absorption near the edge was often only half the measured."}, "notes": ["If p, d or f levels of Te form a band edge, spin–orbit coupling mixes them, which can brighten a weak or forbidden transition, though not one that parity forbids, and can shrink the spread between polarisations.", "The onsets share the error of HSE06's gap. In our tests on 150 semiconductors to which it gave 1 to 4 eV, HSE06 missed the measured gap by 0.3 eV on average, and was up to about 1 eV too narrow in ionic ones.", "The remaining notes are on the crystal's structure and ground state.", "The gap in r²SCAN+rVV10 is typically 20 to 30% too narrow, by our tests."], "caution": "Some of these results are doubtful; see the notes after them.", "structure": {"cell": {"a": 7.496, "c": 7.599}, "sites": [["Cs", "3c", 0.423, 0, 0], ["Cs", "3c", 0.5362, 0, 0.4652], ["O", "2b", "1/3", "2/3", 0.2275], ["Te", "1a", 0, 0, 0.7006]], "relaxed_in": "r²SCAN+rVV10", "starting_structure": "a calculated one, made by putting other elements into a structure from the Materials Project or the Crystallography Open Database and relaxing it with the learned potential PET-OMat"}, "values": {"refractive_index_at_long_wavelengths": 1.93, "electronic_permittivity": 3.73, "refractive_index_at_589_nm": 2.05, "refractive_index_at_589_nm_by_polarisation": {"across c": 2.03, "along c": 2.09}, "birefringence_at_long_wavelengths": 0.031, "birefringence_at_589_nm": 0.055, "abbe_number": null, "onset_of_direct_absorption_at_1_per_μm_eV": 3.01, "onset_above_band_gap_eV": 0.53, "onset_of_direct_absorption_at_10_per_μm_eV": 3.56, "direct_absorption_at_589_nm_per_μm": 0, "efficiency_of_an_ideal_solar_cell_0.5_μm_thick_by_direct_absorption_percent": 4.6}, "ground_state": {"method": "r²SCAN+rVV10", "program": "dft", "energy_above_hull_meV_per_atom": 53, "magnetic_order": "none"}, "notes_on_the_results": {"notes": ["Every transition is moved up by 0.72 eV, which makes the least direct gap 2.53 eV, as in HSE06. The band gap in HSE06 is 2.48 eV, and without phonons nothing is absorbed between the two.", "The transition across r²SCAN+rVV10's least direct gap, at Γ, is forbidden or nearly so: its Kane energy 2|p|²/m is under 0.01 eV. The first transition at that point whose mean Kane energy is 1 eV or more lies 0.45 eV higher.", "Direct absorption that is under 1 per μm, but can still matter in a thick piece, begins at the least direct gap of 2.53 eV.", "Some polarisation reaches 1 per μm at 2.97 eV, and at 3.16 eV all of them do, a spread of 0.19 eV. By axis, it is first reached at 3.16 eV across c and 2.97 eV along c.", "Up to 10 eV, the mean ε₂, smoothed by 0.1 eV, has peaks of 6.2 at 3.9 eV, 3.9 at 5.3 eV and 2.3 at 7.8 eV.", "The mean index rises by 0.1186 from 656 to 486 nm, for an Abbe number of 8.9, which doesn't count, since the crystal absorbs at or near those wavelengths.", "Sunlight (AM1.5G) offers 6.4 mA/cm² above the band gap of 2.48 eV, of which a film 500 nm thick on a mirror, with no reflection at its front, absorbs 2.3. With only the radiative loss of a perfect absorber with that gap, a film's efficiency would be 4.6%.", "Spin–orbit coupling, which is left out, narrows the least direct gap by 0.14 eV, and may move the onsets by as much.", "The remaining notes are on the crystal's structure and ground state.", "Started from a learned potential's guess instead, DFT relaxes the crystal into another form, with space group P31m and 38.29 Å³ per atom, which is 5 meV per atom lower."]}, "run_times": {"this_property": ["HSE06 single point with band energies (9 atoms, 3×3×3 k-mesh, bands at 4 k-points): 40 s on 16 vCPUs (Intel Xeon).", "r²SCAN+rVV10 single point with independent-particle optics (9 atoms, 4×4×4 k-mesh, 103 bands, k·p interpolation between the k-points): 77 s on 4 vCPUs (Intel Xeon).", "r²SCAN+rVV10 single point with independent-particle optics (9 atoms, 4×4×4 k-mesh, 1 k-point for the optics, 21 empty bands): 48 s on 4 vCPUs (Intel Xeon).", "Together these used 19 vCPU-minutes."]}}